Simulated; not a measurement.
{"formula": "BaNiPuO6", "space_group": "P2_1/c", "property": "magnetic ground state among collinear orders", "method": {"name": "r²SCAN+U (U = 2.4 eV on Ni)", "program": "dft", "known_error": "On oxides and halides with a U in our tests, it told rightly whether a magnet has a net moment or is an antiferromagnet in 158 of 184, missed measured ordered moments by 0.3 μB on average, and gave an order to 10 of 11 that really have none."}, "notes": ["The moments are spins alone, and a site's is that within a sphere whose radius is about 0.4 of its atom's shortest bond.", "A label such as O4 counts that element's sites, in the structure's order.", "The values with spin–orbit coupling rest on a further run, with no atom moved and the spins started along c. All the others leave it out. A small change in an actinide's spin doesn't show that the coupling matters little.", "A partly filled 5f shell has several states in r²SCAN, and a calculation can end in one that is up to 0.1 eV per atom above the lowest, with another gap and another ranking of the magnetic orders. An order of the 5f electrons can distort a crystal far more here than it really does: in our tests it strained a cubic one by 3.5%.", "The moments on plutonium are the spins alone, without the orbital moment, which opposes the spin and is usually as large or larger. The real moments on plutonium, and their order, may be quite different, or they may vanish.", "r²SCAN puts the filled 5f levels of plutonium too high and the empty ones too low, so the real gap may be much wider than r²SCAN's, as it was by 1.5 to 2 eV in our tests of three dioxides."], "caution": "Some of these results are doubtful; see the notes after them.", "values": {"magnetic_order": "ferrimagnetic", "kind_of_order_is_decided_in_this_method": false, "net_moment_μB_per_formula_unit": 1.0, "magnetisation_T": 0.084, "site_moments_μB": {"Ni": 0.98, "Pu": [1.19, -1.12], "O4": [0.13, -0.02], "O3": [0.04, -0.1], "O6": [0.0, -0.13], "O1": [0.04, -0.08], "O2": [0.13, -0.01], "O5": [-0.01, -0.12]}, "with_spin_orbit": {"sizes_of_spin_moments_μB": {"Ni": 0.99, "Pu": 1.05}, "net_spin_moment_μB_per_formula_unit": 1.0}, "without_it_on_the_same_k_points": {"sizes_of_spin_moments_μB": {"Ni": 0.98, "Pu": 1.16}, "net_spin_moment_μB_per_formula_unit": 1.0}, "list_of_orders_from_another_structure_or_filling": [{"order": "parallel spins (1.2 μB on Ni)", "energy_meV_per_magnetic_atom": 0}, {"order": "spins opposed in none of the Ni–Pu pairs at 3.01 Å, half at 5.90 Å and half of the Ni–Ni pairs at 6.62 Å (1.2 μB on Ni)", "energy_meV_per_magnetic_atom": 1.5}, {"order": "spins opposed in none of the Ni–Pu pairs at 3.01 Å, all at 5.90 Å and all of the Ni–Ni pairs at 6.62 Å (1.2 μB on Ni)", "energy_meV_per_magnetic_atom": 3.5}, {"order": "the ground state's order (spins opposed in half of the Ni–Pu pairs at 3.01 Å, half at 5.90 Å and none of the Ni–Ni pairs at 6.62 Å)", "energy_meV_per_magnetic_atom": 5.6}, {"order": "Ni opposed to Pu (spins opposed in all of the Ni–Pu pairs at 3.01 Å, all at 5.90 Å and none of the Ni–Ni pairs at 6.62 Å) (1.2 μB on Ni)", "energy_meV_per_magnetic_atom": 11.4}]}, "structure": {"cell": {"a": 5.174, "b": 9.123, "c": 11.753, "beta": 90.65}, "sites": [["Ba", "4e", 0.2219, 0.24, 0.0046], ["Ni", "4e", 0.2578, 0.5866, 0.7488], ["Pu", "4e", 0.2492, 0.5792, 0.2398], ["O", "4e", 0.0489, 0.0579, 0.8417], ["O", "4e", 0.0551, 0.0608, 0.3571], ["O", "4e", 0.1207, 0.7449, 0.831], ["O", "4e", 0.3867, 0.7329, 0.1426], ["O", "4e", 0.4319, 0.0578, 0.1624], ["O", "4e", 0.4441, 0.0836, 0.6579]], "relaxed_in": "r²SCAN+U (U = 2.4 eV on Ni)", "starting_structure": "a calculated one from the Alexandria database"}, "ground_state": {"method": "r²SCAN+U", "program": "dft", "energy_above_hull_meV_per_atom": 108}, "notes_on_the_results": {"notes": ["By their coarse meshes of k-points, the list's energies can be several meV off.", "The runs in the list of orders had another structure, spin state or filling of the orbitals than the ground state, so their energies don't measure the coupling of its spins.", "The crystal's relaxation began in space group P-31c with 18 atoms in the primitive cell, and didn't keep that symmetry.", "The magnetic order is undecided, since the lowest states are too close to rank with confidence. One of them has opposed spins and no net moment, and the values are for another. Spins are opposed in half of the Ni–Pu pairs at 2.97 Å and in half at 3.03 Å.", "This is the lowest state found from 20 collinear starts. The list's distances and energies, per Ni or Pu atom, are from rougher runs with fewer k-points, on the structure to which parallel spins first relaxed. With the two compared states relaxed and with the full k-points, this state lies 0.7 meV per Ni or Pu atom below parallel spins. The gap depends on the order: in r²SCAN+U and on the same k-points, another state, with opposed spins and no net moment, has a gap that is 0.15 eV wider. The list leaves out further states, from +9.2 up.", "Parallel spins gain 102 meV per Ni or Pu atom on leaving the crystal's symmetry, under which the electrons share a degenerate level's orbitals equally. That comes from filling some of those orbitals rather than others, together with the distortion, and mostly from the filling if the atoms hardly move. The comparison of the orders allows for it.", "The electrons with a U may settle in several states, and this is the lowest that a search found in this cell. The orbitals with a U have less symmetry than the starting structure, and the atoms were free to follow."]}}